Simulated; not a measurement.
{"formula": "Ba2PtUS6", "space_group": "I4/m", "property": "spin–orbit splittings at the band edges", "method": {"name": "r²SCAN with spin–orbit coupling", "program": "dft", "known_error": "In our tests on 11 semiconductors with no atom heavier than tellurium, r²SCAN's split-off energies were typically 5% under the measured ones (in Carrier and Wei, arXiv:cond-mat/0403409), while its gaps are usually too narrow, and its spin splittings have had only one test against measurement (Sakano et al., arXiv:1205.3005)."}, "notes": ["The bands, and so the gap, were made self-consistent with spin–orbit coupling, with no atom moved.", "The crystal has an inversion, which with time reversal keeps every level twofold, so no band's spins are split.", "Coordinates of k are in the reciprocal axes of the conventional cell.", "The remaining notes are on the crystal's structure and ground state.", "With spin–orbit coupling a gap in r²SCAN+rVV10 is usually too narrow, so it needn't be nearer the real one than the gap without."], "caution": "The crystal's structure or ground state is in some doubt; see the notes after the results.", "structure": {"cell": {"a": 6.625, "c": 11.276}, "sites": [["Ba", "4d", 0, 0.5, 0.25], ["Pt", "2a", 0, 0, 0], ["U", "2b", 0, 0, 0.5], ["S", "4e", 0, 0, 0.2747], ["S", "8h", 0.171, 0.3049, 0]], "relaxed_in": "r²SCAN+rVV10", "starting_structure": "a calculated one from the Alexandria database"}, "values": {"r²SCAN_gap_without_the_coupling_eV": 0.84, "r²SCAN_gap_with_the_coupling_eV": 0.59, "valence_top_at": "near k = (0.19, 0.06, 0.54)", "conduction_bottom_at": "zone-boundary point k = (0.5, 0.5, 0)", "valence_spin_splitting_meV": 0, "valence_spin_splitting_coefficient_α_eV_Å": 0, "conduction_spin_splitting_meV": 0, "conduction_spin_splitting_coefficient_α_eV_Å": 0}, "ground_state": {"method": "r²SCAN+rVV10", "program": "dft", "energy_above_hull_meV_per_atom": 67, "magnetic_order": "none"}, "notes_on_the_results": {"notes": ["Without the coupling, neither edge is a threefold level that lies clear of the other bands, so no split-off energy is given.", "The remaining notes are on the crystal's structure and ground state.", "At its size, the gap in r²SCAN+rVV10 is typically 20 to 40% too narrow, by our tests, and can be under half the real one."]}, "run_times": {"this_property": ["r²SCAN single point, 2 runs (10 atoms): 8 s (36 k-points) and 18 s (144 k-points) on 4 vCPUs (Intel Xeon).", "r²SCAN single point with band energies (10 atoms, 5×5×5 k-mesh, bands at 81 k-points): 21 s on 16 vCPUs (Intel Xeon).", "r²SCAN single point with band energies (10 atoms, 5×5×5 k-mesh, bands at 36 k-points): 21 s on 4 vCPUs (Intel Xeon).", "r²SCAN+SOC single point with band energies (10 atoms, 4×4×4 k-mesh, with a search for the band edges over many further k-points): 13 s on 16 vCPUs (Intel Xeon).", "Together these used 12 vCPU-minutes."]}}